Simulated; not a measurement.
{"formula": "Zn3TeSe2", "space_group": "Cc", "property": "point defect", "of": {"defect": "F on Te's site"}, "method": {"name": "r²SCAN+rVV10 supercell at one k-point, searched from several starting structures in PBEsol, corrected for its size, and set against HSE06's band edges", "program": "VASP 6.6.1, with our DFT code for the band edges and the permittivity, and pydefect 0.10.1 for the correction", "known_error": "Twenty donors' levels were 0.15 eV from measured ones on average, but the seven deeper than 0.1 eV were 0.4 off and the worst 1.4; formation energies were 0.5 eV off for Schottky and Frenkel pairs, nearly all in halides, and a like calculation of neutral oxygen vacancies was 0.8 eV off."}, "notes": ["Charges from +1 to −1 were calculated, in a supercell of 48 atoms whose images lie 10.8 Å apart. There, at one mean-value k-point, away from Γ, VASP relaxed twelve defect structures with PBEsol, and then, with r²SCAN+rVV10, the best at each charge that the defect held. A relaxation stops, often at its first step in the second functional, once it is predicted to gain under 4 meV more in the first or 8 meV in the second, and that gain is counted. One that runs out of steps may have up to 50 meV left. The size correction (after Kumagai and Oba) uses a static permittivity of 9.8.", "F₂ is taken as no richer than at 1000 K and 1 bar, and all else is at 0 K.", "Only the nearest neighbours are listed, so longer bonds may be left out.", "The remaining notes are on the crystal's structure and ground state.", "The gap in r²SCAN+rVV10 is typically 20 to 30% too narrow, by our tests.", "With spin–orbit coupling a gap in r²SCAN+rVV10 is usually too narrow, so it needn't be nearer the real one than the gap without."], "structure": {"cell": {"a": 7.088, "b": 12.278, "c": 7.086, "beta": 109.43}, "sites": [["Zn", "4a", 0, 0.0824, 0], ["Zn", "4a", 0.0215, 0.2409, 0.5016], ["Zn", "4a", 0.0264, 0.4066, 0.0202], ["Te", "4a", 0.3911, 0.0853, 0.1315], ["Se", "4a", 0.39, 0.2541, 0.6326], ["Se", "4a", 0.3912, 0.4172, 0.1319]], "relaxed_in": "r²SCAN+rVV10", "starting_structure": "a calculated one from the Alexandria database"}, "values": {"host_band_gap_eV": 2.27, "stable_charges": [1, -1], "transition_levels": [{"charges": "+1/-1", "above_valence_band_eV": 1.57, "below_conduction_band_eV": 0.7}], "formation_energy_with_fermi_level_at_valence_band_top_eV": {"+1": 0.36, "0": 2.46, "-1": 3.5}, "formation_energy_with_fermi_level_in_mid_gap_eV": 1.49, "growth_for_these_energies": {"favours_the_defect": "most", "chemical_potentials_from_elements_at_0_K_eV": {"F": -3.93, "Te": -1.07}, "in_equilibrium_with": ["the phases into which the crystal would decompose, in its place", "elemental Zn", "solid ZnTe from the Materials Project", "solid ZnF₂ from the Materials Project"]}}, "ground_state": {"method": "r²SCAN+rVV10", "program": "our DFT code", "energy_above_hull_meV_per_atom": 14, "magnetic_order": "none"}, "notes_on_the_results": {"notes": ["Aligned by the mean electrostatic potential, HSE06's valence-band top lies 0.29 eV below r²SCAN+rVV10's, and its conduction-band bottom 0.25 eV above r²SCAN+rVV10's, whose gap is 1.74 eV with the supercell's settings. These values leave out spin–orbit coupling, which narrows the ground state's gap by 0.16 eV. Unless it is said below, a deep level stays put while those edges move, so its depth changes by that edge's shift.", "The level (+1/−1) takes more than one electron at once (negative U), and there the charge 0 lies 0.53 eV higher.", "At a charge of +1, it has 2 Zn at 2.00 Å, where Te had 4 Zn at 2.61 Å (of which 2 Zn are now 3.58 to 3.62 Å away), and lies 0.8 Å off the site. At a charge of −1, it has 3 Zn at 2.00 to 2.78 Å, where Te had 4 Zn at 2.61 Å (of which 1 Zn is now 3.19 Å away), and lies 1.1 Å off the site, and one Zn atom has moved 1.3 Å towards the defect's site.", "These energies put the crystal 14 meV per atom above its competing phases of other formulas, which is within the functional's error, so it is taken as level with them, which narrows the chemical potentials' range or fixes them."]}, "run_times": {"this_property": ["Our DFT code, r²SCAN single point (12 atoms, 36 k-points): 19 s on 4 vCPUs (Intel Xeon Platinum 8259CL).", "Our DFT code, r²SCAN single point (12 atoms, 135 k-points): 13 s on 16 vCPUs (Intel Xeon).", "Our DFT code, r²SCAN single point with band energies (12 atoms, 36 k-points, bands at 64 k-points): 9 s on 16 vCPUs (AMD EPYC).", "Our DFT code, r²SCAN single point with band energies, 2 runs (12 atoms): 10 s (36 k-points, bands at 5 k-points) and 36 s (4×4×4 k-mesh, bands at 4 k-points) on 4 vCPUs.", "Our DFT code, HSE06 single point (12 atoms, 36 k-points): 76 s on 16 vCPUs (AMD EPYC).", "Our DFT code, r²SCAN DFPT Γ-point phonons, permittivity and Born charges with their ground state (12 atoms, 60 k-points, 6×6×6 k-mesh for the density and further k-points of its own for the field's response): 10 s on one H100 GPU.", "pydefect, finite-size charge corrections, 11 runs: 2 to 3 s each on 4 vCPUs (AMD EPYC), summing to 25 s.", "Its runs, timed or not, include those on the perfect crystal, and any on an element, but not those behind its hull of competing phases."]}}